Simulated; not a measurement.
{"formula": "YbCu4Cd", "space_group": "F-43m", "property": "Bader charges", "method": {"name": "r²SCAN, with Bader's analysis of the density", "program": "our DFT code", "known_error": "In our tests on over 100 crystals, our DFT code's and VASP's mean charges of an element differed by 0.01 e in the median, and by about 0.3 e at most, in perchlorates, where our DFT code's match a calculation with all the electrons."}, "notes": ["A Bader charge is not an oxidation state: in a salt it's usually smaller, and in an alloy it also counts how the atoms share the space.", "Our own script averages the atoms' charges, and gives any maximum of the density on a bond between two like atoms of a non-metal or metalloid to those atoms.", "Electrons between the atoms, as in an electride, count as an atom's unless the density has a maximum there.", "The values leave out spin–orbit coupling.", "The remaining notes are on the crystal's structure and ground state.", "r²SCAN binds trivalent Yb too weakly, by about 0.6 eV for each Yb atom beyond its usual error, and divalent YbCl₂ by 0.4, in our tests against measurement. It also puts Yb's filled 4f levels too high, which narrows the gap of a compound of divalent Yb or closes it."], "caution": "The crystal's structure or ground state is in some doubt; see the notes after the results.", "values": {"mean_charges_e": {"Yb": 1.36, "Cu": -0.32, "Cd": -0.06}, "mean_basin_volumes_Å3": {"Yb": 14.7, "Cu": 14.2, "Cd": 19.0}}, "structure": {"cell": {"a": 7.13}, "sites": [["Yb", "4a", 0, 0, 0], ["Cu", "16e", 0.6242, 0.6242, 0.6242], ["Cd", "4c", 0.25, 0.25, 0.25]], "relaxed_in": "r²SCAN", "starting_structure": "a measured one from the Crystallography Open Database"}, "ground_state": {"method": "r²SCAN", "program": "our DFT code", "energy_above_hull_meV_per_atom": 0, "magnetic_order": "none"}, "notes_on_the_results": {"notes": ["The remaining notes are on the crystal's structure and ground state.", "Spin–orbit coupling takes the ground state's density of states at the Fermi level from 0.72 to 0.89 per eV per atom. So large a change may come from a sharp peak, and is then unreliable."]}, "run_times": {"this_property": ["Our DFT code, r²SCAN single point with Bader charges (6 atoms, 1,024 k-points): 20 s on 4 vCPUs (AMD EPYC)."]}}